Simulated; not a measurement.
{"formula": "CsSnI3", "space_group": "Pnma", "property": "band gap", "method": {"name": "HSE06, without phonons or spin–orbit coupling, but for the values that name the coupling", "program": "dft", "known_error": "In our tests on 31 oxides and halides of Zn, Cd, Ga, In, Ge, Sn or Sb, HSE06's gap was nearly always narrower than the measured one, by 0.55 eV on average."}, "notes": ["The change that spin–orbit coupling makes to the gap is from HSE06 made self-consistent with it.", "HSE06's band edges weren't searched for again with the coupling, so its gap with that may really be narrower.", "If this is a halide perovskite, its gap with the coupling is far too narrow: in our tests by 0.5 eV with germanium, and in static cubic cells by 1.1 to 2.1 with tin and 1.5 with lead."], "caution": "The crystal's structure or ground state is in some doubt; see the notes after the results.", "values": {"band_gap_eV": 1.06, "gap_type": "direct", "valence_top_at": "Γ", "conduction_bottom_at": "Γ", "least_direct_gap_eV": 1.06, "band_gap_with_spin_orbit_eV": 0.72, "least_direct_gap_with_spin_orbit_eV": 0.72}, "structure": {"cell": {"a": 8.816, "b": 12.326, "c": 8.381}, "sites": [["Cs", "4c", 0.07, 0.25, 0.526], ["Sn", "4a", 0, 0, 0], ["I", "4c", 0.0018, 0.25, 0.0623], ["I", "8d", 0.1992, 0.5311, 0.3055]], "relaxed_in": "r²SCAN+rVV10", "starting_structure": "a calculated one from the Materials Project"}, "ground_state": {"method": "r²SCAN+rVV10", "program": "dft", "energy_above_hull_meV_per_atom": 15, "band_gap_eV": 0.81, "band_gap_with_spin_orbit_eV": 0.49, "magnetic_order": "none"}, "notes_on_the_results": {"notes": ["The remaining notes are on the crystal's structure and ground state.", "The crystal's relaxation moved far from the starting structure.", "The crystal lies 15 meV per atom above another structure of this formula, a measured one (COD 4117956) in space group Pnma too but with its atoms arranged differently.", "The ground state's band edges weren't searched for again with spin–orbit coupling, so its gap with that may be too wide."]}, "run_times": {"this_property": ["HSE06 single point with band energies (20 atoms, 12 k-points, bands at 4 k-points): 39 s on 32 vCPUs (AMD EPYC).", "HSE06 single point (20 atoms, 4 k-points): 20 s on 32 vCPUs (AMD EPYC).", "HSE06+SOC single point (20 atoms, 4 k-points): 62 s on 32 vCPUs (AMD EPYC).", "Together these used 65 vCPU-minutes."]}}